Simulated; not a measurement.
{"formula": "Ti2CTe", "space_group": "P6_3/mmc", "property": "electric field gradients and quadrupole couplings", "method": {"name": "r²SCAN", "program": "dft", "known_error": "In our tests on 74 crystals, 83 quadrupole couplings of various elements lay typically 10% from the measured ones, and within 25% four times in five, though small ones can be far off."}, "notes": ["The gradients are for atoms at rest. Vzz is the tensor's principal value of largest size. A coupling is the size of eQVzz/h, for the isotope's tabulated quadrupole moment Q (Stone, IAEA, INDC(NDS)-0833, 2021).", "Spin–orbit coupling is left out, which can move the gradients at and beside Te. In our tests it moved some heavy elements' by next to nothing, and Bi's in Bi₂Se₃ by over half."], "caution": "Some of these results are doubtful; see the notes after them.", "structure": {"cell": {"a": 3.354, "c": 12.402}, "sites": [["Ti", "4f", "1/3", "2/3", 0.5842], ["C", "2a", 0, 0, 0], ["Te", "2c", "1/3", "2/3", 0.25]], "relaxed_in": "r²SCAN", "starting_structure": "a calculated one from the Alexandria database"}, "values": {"sites": {"Ti": {"Vzz_1e21_V_per_m2": 1.86, "asymmetry": 0.0, "Vzz_axis": "along c", "isotope": "49Ti", "quadrupole_coupling_size_MHz": 11.1, "highest_NQR_line_MHz": 2.38}, "C": {"Vzz_1e21_V_per_m2": 0.22, "asymmetry": 0.0}, "Te": {"Vzz_1e21_V_per_m2": 1.38, "asymmetry": 0.0}}}, "ground_state": {"method": "r²SCAN", "program": "dft", "energy_above_hull_meV_per_atom": 88, "magnetic_order": "none"}, "notes_on_the_results": {"notes": ["At C and Te, a coarser mesh of k-points may change the gradient by up to a quarter, or by 0.04 × 10²¹ V/m² where it is small."]}, "run_times": {"this_property": ["r²SCAN single point with electric field gradients (8 atoms, 4,032 k-points): 15 s on 16 vCPUs (Intel Xeon).", "r²SCAN single point with electric field gradients (8 atoms, 1,805 k-points): 20 s on 4 vCPUs (Intel Xeon).", "Together these used 5.3 vCPU-minutes."]}}